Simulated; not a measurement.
{"formula": "NaBaPdH3", "space_group": "P6_3/mmc", "property": "self-trapping of a carrier as a small polaron", "of": {"carrier": "hole"}, "method": {"name": "r²SCAN supercell at one k-point, searched from several distortions in PBEsol, with the carrier's self-interaction avoided by taking its energy from an orbital of the distorted, neutral cell and its forces from a run with a twentieth of it, and corrected for the cell's size", "program": "VASP 6.6.1, with our DFT code for the permittivities, and pydefect 0.10.1 for the correction", "known_error": "In 34 cases in oxides and halides, of which only three were free holes, it agreed with measurement on whether a carrier traps itself."}, "notes": ["The supercell has 72 atoms, and its images lie 10.5 Å apart. In that cell, at one mean-value k-point, away from Γ, VASP relaxed three starting distortions with PBEsol, in which none bound the hole, and then the likeliest of them with r²SCAN. In r²SCAN, at that k-point, the undistorted cell's highest filled orbital is 81% on Pd and 13% on H, counting only what lies within spheres about the atoms.", "A starting distortion around a single atom was calculated for Pd and H, and for no other element. Much of the valence-band top lies on Pd.", "The remaining notes are on the crystal's structure and ground state.", "The gap in r²SCAN is typically 20 to 30% too narrow, by our tests."], "caution": "Some of these results are doubtful; see the notes after them.", "structure": {"cell": {"a": 6.066, "c": 6.055}, "sites": [["Na", "2a", 0, 0, 0], ["Ba", "2c", "1/3", "2/3", 0.25], ["Pd", "2d", "1/3", "2/3", 0.75], ["H", "6h", 0.8312, 0.6624, 0.25]], "relaxed_in": "r²SCAN", "starting_structure": "a calculated one from the Materials Project"}, "values": {"trapping_energy_eV": 0.0}, "ground_state": {"method": "r²SCAN", "program": "our DFT code", "energy_above_hull_meV_per_atom": 0, "magnetic_order": "none"}, "notes_on_the_results": {"notes": ["No self-trapped hole was found. Held on a single Pd (one with 3 H neighbours), it costs 0.08 eV more than a free hole at the valence-band top, and is on the verge of spreading out. So the trapping energy is given as 0, though that cost is within this method's error. A large polaron, wider than the cell, isn't ruled out."]}, "run_times": {"this_property": ["Our DFT code, r²SCAN single point (12 atoms, 4×4×4 k-mesh): 6 s on 4 vCPUs (AMD EPYC).", "Our DFT code, r²SCAN DFPT Γ-point phonons, permittivity and Born charges with their ground state (12 atoms, 5×5×5 k-mesh, further k-points of its own for the field's response): 33 s on 16 vCPUs (AMD EPYC).", "Our DFT code, r²SCAN DFPT Γ-point phonons with their ground state (12 atoms, 7×7×7 k-mesh): 29 s on 16 vCPUs (AMD EPYC).", "pydefect, finite-size charge corrections: 3 s on 4 vCPUs (AMD EPYC)."]}}